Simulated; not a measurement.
{"material": "amorphous SiO₂/largely crystalline HfO₂ with an oxide layer of 50% Ce and 50% Dy", "family": "dipole layers between amorphous silica and largely crystalline hafnia", "design": {"dopant": "Ce", "codopant": "Dy", "share": 50}, "added_cations_1e14_per_cm2": {"Ce": 3.63, "Dy": 3.63}, "method": "Learned potentials made this structure. NEP89 quenched the two films, and PET-MAD relaxed them, and then, with every mass set to 25 u, melted the middle of the stack at 5000 K, held it at 3200 K for 4.5 ps, cooled it to 1400 K in 9 ps and then to 100 K, and relaxed it. r²SCAN in our DFT code at 500 eV (PAW, Γ point, dipole correction) then relaxed it for up to 12 steps, towards 0.12 eV/Å. Atoms tagged 0 stayed where the potentials put them, and those tagged 2 moved as one body. The undoped stacks' and crystalline oxides' values were calculated beforehand in our DFT code, with the same PAW files. A threshold shift is the vacuum step of a blank, which is the same stack with a layer of HfO₂, less this stack's. The learned potential is poor for open 4f shells, so it melted Y in place of Dy, and only the DFT relaxation tells the two apart. There Dy is trivalent, with its 4f electrons held in the core, so their levels are left out of the gap.", "check_against_measurements": "This method missed its check: for six elements, differences between mean shifts were 0.32 V off, where 0.25 was allowed and predicting no change gives 0.44. That supports a large change's direction, and not its size. The other quantities are unchecked. No measured shift was compared for Ce. Measured with Dy alone, in other stacks: about −0.25 V from a 1 nm cap, of which an unknown share reached the interface (Van Elshocht et al., Journal of Vacuum Science and Technology B 27, 209, 2009).", "limits": "There is no silicon channel, gate metal or fixed charge, and the layer was put at the interface by hand. The potentials have no explicit long-range electrostatics. PET-MAD's energies favour large dipoles more than r²SCAN's do, so it probably exaggerates differences between layers. The slab's free faces can set its gap. The melt's height is fixed by an assumed volume for each oxide, which the added thickness mostly repeats.", "note": "This is one small glass. Its step scatters from glass to glass by 0.6 to 1.2 V, depending on the layer, so only the mean of many is a prediction. A state's shares are as our DFT code divides it among the atoms, and another division would give other shares.", "caution": "Some of these results are doubtful; see the notes after them.", "zero_of_the_shifts": "The blank only adds HfO₂ to HfO₂, which should shift nothing, yet its vacuum step lies 0.26 ± 0.05 V from that of the stack with no layer, for an unknown cause. So the zero of these shifts is unsure by about that much, and those from the blank were mostly more negative than the measured ones.", "threshold_shift_of_all_cells_V": {"mean": -0.493, "standard_error": 0.064, "cells": 121, "mean_from_the_stack_with_no_layer": -0.224}, "r2SCAN": {"vacuum_step_hafnia_less_silica_eV": -0.816, "slab_gap_eV": 0.934, "highest_filled_state_shares": {"O": 0.92, "Si": 0.0, "Hf": 0.03, "Dy": 0.01, "Ce": 0.04}, "lowest_empty_state_shares": {"O": 0.04, "Si": 0.0, "Hf": 0.0, "Dy": 0.0, "Ce": 0.96}, "threshold_shift_V": -0.772, "largest_force_left_eV_per_angstrom": 0.109, "dopants": {"Ce": {"effective_coordination_number": 4.87, "oxygen_bond_angstrom": 2.246, "share_of_its_oxygens_on_Si": 0.29, "share_of_its_oxygens_on_Hf": 0.65}, "Dy": {"effective_coordination_number": 5.64, "oxygen_bond_angstrom": 2.284, "share_of_its_oxygens_on_Si": 0.7, "share_of_its_oxygens_on_Hf": 0.3}}, "Si_O_Si_bridges": 38, "oxygens_on_one_Si": 20, "O_O_bonds": 0}, "structure_from_the_learned_potentials": {"cell_angstrom": [10.5, 10.5, 29.0], "elements": "O Si O O Si O O O O O O O Si Si O O Si Si O O Si O O O O O O Si Si O Si Si O Si Si Si O Si O O O Si Si O O O O O Si Si O O Si Si O O O O O O Si O O O O Si O O O O Si O O O O Hf O O Hf O O O O O O O Hf O O O O O O Hf O O O O Hf O O O Hf Hf O O Hf Hf O O O O O O O O Hf O Hf O Hf Hf O Hf O Hf O Hf O Hf Hf O Hf O O Hf O Hf Hf O O Hf O Hf Dy Dy O Ce O O O O Dy Ce O O O Ce Dy O O O O Ce O O", "tags": "1110101000100111000001001001111110110001010111110001001000010100101100101222221122111122212121221122121111222111111212221222212121112121222112111111111111111111111111", "positions_angstrom": [[4.852, 1.96, 9.201], [1.722, 8.87, 11.685], [7.451, 7.469, 13.856], [10.174, 3.996, 5.02], [4.675, 9.751, 11.619], [6.128, 1.006, 5.498], [4.608, 9.682, 17.808], [4.032, 7.667, 8.122], [0.287, 7.834, 7.336], [8.171, 8.088, 7.686], [9.556, 1.429, 13.012], [9.475, 1.37, 5.412], [5.433, 10.312, 6.393], [3.922, 3.311, 9.07], [9.639, 8.363, 9.708], [1.339, 7.745, 12.723], [9.619, 8.668, 8.086], [2.504, 10.096, 6.654], [2.319, 4.42, 5.399], [2.261, 8.677, 5.852], [0.765, 8.012, 5.792], [7.273, 7.08, 9.852], [1.303, 0.606, 6.281], [10.314, 9.224, 5.181], [5.952, 1.839, 16.074], [5.412, 8.695, 6.075], [7.575, 3.194, 5.322], [4.651, 1.92, 15.144], [4.92, 8.672, 16.58], [5.503, 8.656, 12.502], [8.549, 7.67, 10.754], [8.818, 2.732, 13.813], [10.446, 4.185, 9.568], [4.936, 7.294, 6.818], [7.034, 8.783, 13.057], [1.122, 3.495, 10.486], [6.409, 2.52, 7.625], [6.594, 1.3, 8.686], [6.242, 6.45, 7.265], [4.54, 4.27, 10.27], [8.523, 5.543, 8.244], [0.537, 1.122, 12.3], [10.264, 0.127, 6.065], [7.743, 1.232, 9.718], [1.686, 4.382, 11.746], [9.888, 6.402, 15.148], [7.95, 8.936, 11.652], [3.122, 9.652, 12.294], [9.132, 2.937, 5.729], [0.816, 5.0, 5.653], [6.099, 10.469, 7.875], [2.14, 8.266, 10.223], [6.217, 2.586, 5.999], [9.75, 4.507, 8.118], [1.735, 1.332, 13.333], [9.269, 3.171, 7.333], [0.504, 5.069, 7.251], [4.152, 6.164, 5.941], [0.719, 6.55, 5.088], [3.911, 8.912, 15.321], [3.755, 4.588, 6.172], [2.425, 2.944, 9.662], [2.544, 9.824, 8.246], [3.454, 4.271, 7.735], [0.62, 10.091, 11.707], [7.463, 6.754, 8.257], [4.49, 9.228, 10.097], [0.451, 2.127, 11.045], [3.888, 0.28, 6.252], [4.923, 3.544, 5.673], [3.3, 8.707, 9.15], [9.679, 10.195, 7.528], [4.062, 0.627, 20.36], [2.748, 2.446, 21.96], [0.022, 2.437, 22.154], [4.152, 7.687, 22.45], [2.78, 0.688, 23.911], [8.031, 0.689, 23.911], [10.406, 9.396, 17.013], [4.684, 7.138, 17.108], [0.016, 5.934, 22.159], [8.026, 4.188, 23.925], [9.105, 4.029, 20.236], [5.627, 2.773, 19.215], [4.559, 0.89, 13.892], [3.93, 4.491, 20.299], [9.399, 4.184, 22.45], [2.776, 4.186, 23.92], [0.341, 0.682, 23.969], [9.06, 7.62, 17.774], [2.739, 5.931, 21.962], [6.874, 5.449, 15.326], [7.989, 5.932, 21.964], [4.749, 5.979, 18.826], [7.998, 2.448, 21.964], [0.022, 9.432, 22.151], [9.23, 0.938, 20.294], [9.226, 7.768, 20.36], [1.489, 2.436, 23.542], [8.028, 7.685, 23.915], [8.668, 10.217, 17.847], [5.587, 7.692, 23.98], [5.073, 9.414, 19.697], [10.222, 2.53, 19.161], [3.267, 1.34, 15.8], [6.71, 8.319, 19.324], [4.152, 4.188, 22.449], [6.74, 2.44, 23.547], [5.268, 9.436, 22.158], [6.677, 0.279, 19.975], [8.666, 5.267, 17.333], [4.899, 4.618, 17.107], [0.396, 3.309, 17.347], [2.683, 5.695, 18.394], [1.43, 3.387, 19.946], [0.337, 7.685, 23.974], [2.835, 10.387, 14.427], [5.592, 0.688, 23.972], [9.404, 7.683, 22.447], [5.585, 4.188, 23.978], [8.281, 9.452, 19.653], [4.158, 0.69, 22.446], [2.776, 7.685, 23.917], [6.736, 5.937, 23.55], [5.273, 2.441, 22.157], [7.291, 2.154, 20.021], [5.265, 5.94, 22.163], [1.54, 1.754, 16.836], [2.746, 9.435, 21.961], [8.629, 6.083, 19.316], [8.21, 7.199, 15.931], [6.678, 5.45, 19.001], [1.488, 9.432, 23.542], [7.397, 2.908, 12.94], [7.998, 9.435, 21.962], [3.677, 2.494, 19.744], [0.334, 4.184, 23.976], [9.409, 0.684, 22.444], [6.738, 9.437, 23.544], [8.263, 2.497, 18.312], [0.564, 0.75, 18.211], [1.484, 5.932, 23.546], [4.262, 7.57, 20.168], [1.846, 5.287, 20.101], [7.606, 0.229, 15.903], [0.576, 5.816, 13.27], [9.138, 9.047, 15.542], [0.695, 5.906, 16.944], [7.272, 10.222, 13.728], [5.413, 0.655, 11.52], [8.567, 2.263, 15.322], [2.97, 2.262, 18.031], [7.502, 0.959, 11.837], [7.035, 3.88, 17.031], [9.49, 4.177, 13.553], [0.192, 5.846, 19.163], [5.171, 5.196, 12.942], [4.332, 5.574, 15.274], [7.462, 5.342, 13.116], [4.31, 3.403, 14.57], [1.181, 7.884, 17.13], [6.498, 8.726, 16.162], [2.202, 5.546, 15.032], [4.141, 3.562, 12.192], [9.037, 6.494, 11.754], [1.163, 10.463, 15.731]]}, "structure_after_r2SCAN": {"cell_angstrom": [10.5, 10.5, 29.0], "elements": "O Si O O Si O O O O O O O Si Si O O Si Si O O Si O O O O O O Si Si O Si Si O Si Si Si O Si O O O Si Si O O O O O Si Si O O Si Si O O O O O O Si O O O O Si O O O O Si O O O O Hf O O Hf O O O O O O O Hf O O O O O O Hf O O O O Hf O O O Hf Hf O O Hf Hf O O O O O O O O Hf O Hf O Hf Hf O Hf O Hf O Hf O Hf Hf O Hf O O Hf O Hf Hf O O Hf O Hf Dy Dy O Ce O O O O Dy Ce O O O Ce Dy O O O O Ce O O", "tags": "1110101000100111000001001001111110110001010111110001001000010100101100101222221122111122212121221122121111222111111212221222212121112121222112111111111111111111111111", "positions_angstrom": [[4.852, 1.964, 9.187], [1.71, 8.887, 11.624], [7.358, 7.444, 13.766], [10.174, 3.996, 5.02], [4.658, 9.789, 11.568], [6.128, 1.006, 5.498], [4.485, 9.689, 17.65], [4.032, 7.667, 8.122], [0.287, 7.834, 7.336], [8.171, 8.088, 7.686], [9.56, 1.434, 12.956], [9.475, 1.37, 5.412], [5.433, 10.312, 6.393], [3.938, 3.314, 9.043], [9.646, 8.352, 9.705], [1.323, 7.793, 12.693], [9.619, 8.668, 8.086], [2.504, 10.096, 6.654], [2.319, 4.42, 5.399], [2.261, 8.677, 5.852], [0.765, 8.012, 5.792], [7.268, 7.066, 9.853], [1.303, 0.606, 6.281], [10.314, 9.224, 5.181], [5.858, 1.882, 15.964], [5.412, 8.695, 6.075], [7.575, 3.194, 5.322], [4.563, 1.907, 15.024], [4.822, 8.658, 16.45], [5.465, 8.675, 12.441], [8.545, 7.673, 10.736], [8.798, 2.727, 13.743], [10.445, 4.212, 9.565], [4.936, 7.294, 6.818], [6.992, 8.787, 12.994], [1.114, 3.5, 10.452], [6.409, 2.52, 7.625], [6.594, 1.3, 8.686], [6.242, 6.45, 7.265], [4.574, 4.289, 10.223], [8.523, 5.543, 8.244], [0.528, 1.135, 12.226], [10.264, 0.127, 6.065], [7.761, 1.243, 9.695], [1.682, 4.387, 11.715], [9.768, 6.417, 15.004], [7.933, 8.938, 11.611], [3.099, 9.682, 12.214], [9.132, 2.937, 5.729], [0.816, 5.0, 5.653], [6.099, 10.469, 7.875], [2.139, 8.235, 10.191], [6.217, 2.586, 5.999], [9.75, 4.507, 8.118], [1.752, 1.388, 13.217], [9.269, 3.171, 7.333], [0.504, 5.069, 7.251], [4.152, 6.164, 5.941], [0.719, 6.55, 5.088], [3.811, 8.844, 15.186], [3.755, 4.588, 6.172], [2.455, 2.965, 9.685], [2.544, 9.824, 8.246], [3.454, 4.271, 7.735], [0.612, 10.109, 11.629], [7.463, 6.754, 8.257], [4.486, 9.259, 10.054], [0.429, 2.134, 10.97], [3.888, 0.28, 6.252], [4.923, 3.544, 5.673], [3.299, 8.704, 9.136], [9.679, 10.195, 7.528], [3.9, 0.636, 20.175], [2.589, 2.451, 21.788], [-0.137, 2.442, 21.983], [3.993, 7.692, 22.278], [2.621, 0.694, 23.739], [7.873, 0.694, 23.739], [10.319, 9.404, 16.877], [4.588, 7.128, 16.986], [-0.143, 5.939, 21.987], [7.867, 4.193, 23.754], [8.935, 4.03, 20.055], [5.49, 2.781, 19.049], [4.529, 0.818, 13.831], [3.787, 4.504, 20.126], [9.24, 4.189, 22.278], [2.617, 4.191, 23.748], [0.182, 0.687, 23.798], [8.973, 7.646, 17.642], [2.58, 5.936, 21.791], [6.748, 5.427, 15.193], [7.83, 5.937, 21.793], [4.61, 5.985, 18.716], [7.84, 2.453, 21.792], [-0.136, 9.437, 21.979], [9.086, 0.949, 20.124], [9.076, 7.766, 20.2], [1.331, 2.442, 23.37], [7.87, 7.69, 23.744], [8.574, 10.227, 17.719], [5.428, 7.697, 23.808], [4.926, 9.429, 19.549], [10.082, 2.529, 18.988], [3.176, 1.336, 15.676], [6.56, 8.325, 19.157], [3.993, 4.193, 22.278], [6.582, 2.445, 23.375], [5.11, 9.442, 21.986], [6.527, 0.288, 19.818], [8.527, 5.323, 17.181], [4.757, 4.623, 16.943], [0.267, 3.325, 17.177], [2.543, 5.707, 18.232], [1.288, 3.399, 19.776], [0.178, 7.69, 23.803], [2.767, 10.361, 14.331], [5.433, 0.693, 23.8], [9.245, 7.688, 22.275], [5.426, 4.193, 23.807], [8.128, 9.455, 19.512], [3.999, 0.695, 22.274], [2.618, 7.69, 23.745], [6.577, 5.942, 23.378], [5.114, 2.446, 21.985], [7.148, 2.158, 19.857], [5.106, 5.945, 21.992], [1.422, 1.776, 16.668], [2.588, 9.44, 21.79], [8.49, 6.078, 19.181], [8.107, 7.214, 15.83], [6.538, 5.428, 18.837], [1.33, 9.437, 23.37], [7.392, 2.909, 12.855], [7.84, 9.44, 21.791], [3.532, 2.502, 19.571], [0.176, 4.189, 23.804], [9.25, 0.689, 22.273], [6.58, 9.442, 23.372], [8.117, 2.492, 18.136], [0.46, 0.778, 18.05], [1.326, 5.937, 23.374], [4.115, 7.573, 20.004], [1.696, 5.297, 19.941], [7.506, 0.25, 15.83], [0.478, 5.871, 13.18], [9.044, 9.058, 15.425], [0.571, 5.889, 16.81], [7.238, 10.218, 13.668], [5.414, 0.683, 11.466], [8.512, 2.241, 15.236], [2.841, 2.346, 17.847], [7.498, 0.953, 11.802], [6.9, 3.888, 16.906], [9.46, 4.176, 13.497], [0.046, 5.828, 18.999], [5.098, 5.189, 12.832], [4.227, 5.611, 15.162], [7.428, 5.318, 13.04], [4.228, 3.386, 14.413], [1.073, 7.874, 16.951], [6.4, 8.719, 16.04], [2.118, 5.527, 14.856], [4.007, 3.621, 12.109], [9.044, 6.501, 11.738], [1.076, 10.464, 15.579]]}, "notes_on_the_results": {"known_limit": "Where our DFT code holds a lanthanide's 4f shell in the core, it uses pslibrary's PAW files with an added f projector. That projector was set by agreement with VASP, so a repeat in VASP isn't wholly independent. "}, "run_times": ["melt and quench of 2 cells with the learned potential PET-MAD, 64 runs (166 atoms): 2,069 to 6,482 s each on 4 vCPUs (AMD EPYC, Intel Xeon).", "r²SCAN relaxation in our DFT code, 128 runs (166 atoms): 449 to 12,205 s each on 16 vCPUs (AMD EPYC, Intel Xeon).", "HSE06 single point in our DFT code, 3 runs (166 atoms): 586 to 864 s each on 16 vCPUs (AMD EPYC, Intel Xeon)."]}